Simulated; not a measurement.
{"subject": "A step of wet etching: the Ge–Si bond of Ge(SiH₃)(OH)₂–SiH₃, attacked in water by OH⁻, with 3 further water molecules", "context": "The cluster is a free molecule that stands for one site of SiGe, with no lattice to hold it. The etchant is met in TMAH, KOH and ammonia baths. Clusters and etchants are crossed systematically, so this needn't be a workable etch, and one step's rate isn't a film's etch rate.", "cluster_smiles": "[OH][Ge:1]([OH])([SiH3])[SiH3:2]", "etchant_smiles": "[OH-:3]", "numbered_atoms": "1 is the centre, 2 leaves it, and 3 or an atom like it attacks. Protons on N, O, S and halogens are free to move, so the names are of the starting forms.", "total_charge": -1, "method": {"search": "A learned potential (OrbMol-v2), with a correction for the solvent that we fitted to DFT, searched at random for the complexes, intermediates and saddles, with protons passing directly or by way of the other molecules. It kept only paths on which the named etchant breaks the named bond, though a water may bind the centre too, and which leave the cluster's other bonds whole. So an attack by another of the molecules, on another bond or on a capping group may be faster. Most of that search ran on a quicker network that we taught to copy the potential, which then refined the lowest. All structures are closed shells, so no path by way of radicals, or of the solid's own electrons and holes, was searched.", "structures_and_vibrations": "B3LYP-D4 in PySCF, in a C-PCM continuum of water with SMD's radii (but at least 2 Å for metals), then converged the lowest candidates, followed each saddle downhill to both its ends by relaxations in short steps, and gave the vibrations, by differences of its forces. Its basis is def2-SVP on H to F, and def2-TZVP on heavier atoms without the main groups' f functions, with diffuse functions on N, chalcogens and halogens. Every structure, vibration and energy here is from DFT or beyond. ", "energies": "Final energies are single points by PySCF, in the def2-TZVPD basis with density fitting, in SMD's continuum of water at 25 °C, with SMD18's radii for Br and I and at least 2 Å for each metal. Elements past Kr have def2's scalar-relativistic core potentials, and there is no other relativity, no spin–orbit coupling and no counterpoise correction. The second continuum is C-PCM, with 1.2 times the van der Waals radii (1.32 Å for H, and at least 2.4 Å for metals) and no surface tensions. The values in a vacuum are on the same structures. There most ions with two or more negative charges don't bind their last electrons, which only the basis holds in. CCSD(T) is a composite estimate of its basis limit in a vacuum, with ωB97M-V's solvation energy added: Hartree–Fock in quadruple zeta, MP2's correlation extrapolated from triple and quadruple zeta (both by PySCF), and Psi4's DLPNO-CCSD(T) less its local MP2 in triple zeta, with its normal cut-offs, but for a tight one on pairs and looser ones on triples. The bases are jun-cc-pV(n+d)Z for H, B to F and Al to Cl, cc-pwCVnZ for the d block, and aug-cc-pwCVnZ less its highest diffuse shell for the heavier p block, with core potentials from Cu on. The d block's outer cores and the heavier p block's d shells are correlated, and other cores are frozen. On 14 small reactions of ours, the local approximation was 0.014 eV (0.6% of their mean size) from canonical CCSD(T) on average, and at most 0.04 eV (3%), and bound every complex a little too weakly.", "charges_and_bond_orders": "Charges, Wiberg's bond orders (both in intrinsic atomic orbitals) and frontier levels are ωB97M-V's in SMD. Atoms are numbered by their lines in that point's own structure, and angles are in degrees.", "free_energies": "A free energy adds to each method's energy the zero-point and thermal terms of a rigid rotor and harmonic oscillator, with Grimme's free-rotor entropy for soft modes, at 1 mol/L. Each state is the lowest arrangement that was found for it, with no symmetry number or entropy of conformers, so values are for one bond. Changes of conformer and of hydrogen bonds, the moves of protons away from an intermediate's centre or within the reactants' and products' complexes, and a metal's uptake of water are all taken to be fast.", "barriers_and_rates": "The barrier is the largest rise in free energy along the path, from the separate reactants, their complex, or any intermediate that is reached before that rise's top. B3LYP-D4, with estimated thermal terms, judges which minima off the path are so reached. But where such a minimum seemed deep enough to raise the barrier, and its way in lay within about 30 kJ/mol of that top, ωB97M-V at 25 °C settles it for all methods. Every method's barrier is along the path that is lowest by ωB97M-V, which needn't be its own lowest. Rates are Eyring's, with no tunnelling or recrossing. The continuum is that of pure water at 25 °C at every temperature, which is a rough stand-in for a hot or concentrated bath, and its own entropy is counted in the energy. Bringing molecules together costs a gas's entropy here, so a barrier from the separate reactants probably grows too fast with temperature, by roughly 15 kJ/mol in 100 K, and these rates give no reliable activation energy."}, "known_errors": "These calculations missed their check against measurements, in every method. On 31 measured rates of molecules in water, ωB97M-V's barriers are 13 kJ/mol (17%) off on average, which is over a hundredfold in rate. It orders 49 of 53 clearly different pairs of molecules' rates rightly, but its differences are about as far off as the measured ones are large. Against 19 etch rates of Si, Ge and their compounds, each taken as one site's barrier, it's 27 kJ/mol (30%) off, and orders only 16 of 21 clear pairs rightly, so it doesn't predict selectivities. Its 22 activation energies are 30 kJ/mol (51%) too low on average. No molecule tested an oxidation, fluoride's attack on Si, or any bond of Si or Ge but Si–O, and nothing tested HfO₂, ZrO₂, a low-k film or any III–V compound but AlN. For bonds of Ge, ωB97M-V rightly makes SiGe slower than Si in TMAH, but with a barrier 40 kJ/mol (46%) too high. That of Ge in H₂O₂ is 57 (83%) too high, which wrongly makes it slower than Si there, though it really etches far faster. Water's own path also runs in such a bath, so a barrier above water's doesn't mean that this etchant slows the step. In our own tests, three new searches in place of the one, with an earlier and less thorough way of following them up, moved 102 barriers by 4 kJ/mol (6%) on average, 13 of them by over 10, and by at most 26. Converging and vibrating the structures again in a triple-zeta basis on every atom moved 21 smaller cases' barriers by 1.2 kJ/mol (1.4%) on average, and by at most 4. The forces leave out the grid's response. Adding it, on a finer grid, moved 34 structures' free energies by 0.3 kJ/mol on average (0.4% of a typical barrier), and by at most 3.", "separate_reactants": {"about": "The zero of every level is the cluster alone at 1 mol/L, and the etchant together with its waters at 1 mol/L, each in the continuum.", "cluster": {"centre": "Ge2", "centre's_charge": 0.85, "centre's_neighbours": [{"atoms": "Ge2–Si5", "group": "SiH₃, which leaves", "length_ang": 2.409, "bond_order": 0.93, "charge": 0.41}, {"atoms": "Ge2–O1", "group": "OH", "length_ang": 1.83, "bond_order": 0.74, "charge": -0.89, "hydrogen_bonds_accepted": 0, "angle_from_the_leaving_atom": 109}, {"atoms": "Ge2–O3", "group": "OH", "length_ang": 1.83, "bond_order": 0.74, "charge": -0.89, "hydrogen_bonds_accepted": 0, "angle_from_the_leaving_atom": 110}, {"atoms": "Ge2–Si4", "group": "SiH₃", "length_ang": 2.398, "bond_order": 0.96, "charge": 0.44, "angle_from_the_leaving_atom": 123}], "highest_filled_eV": -9.511, "lowest_empty_eV": 0.824}, "etchant_with_its_waters": {"molecules": "OH⁻ + 3 H₂O", "highest_filled_eV": -9.85}}, "mechanism": "associative: the centre takes a new group, and the bond breaks afterwards", "lowest_path_found": [{"point": "the reactants' complex", "molecules": "GeSi₂H₇O₂⁻ + 4 H₂O", "free_energy_at_25_C_kJ_per_mol": {"ωB97M-V": 12.6, "PBE0-D3(BJ)": 7.0, "r²SCAN-D4": 1.7, "LC-ωPBE-D3(BJ)": 15.7, "CCSD(T)": 9.7, "ωB97M-V in C-PCM": 7.7}, "energy_without_thermal_terms_by_ωB97M-V_kJ_per_mol": -58.5, "centre": "Ge2", "centre's_charge": 0.83, "centre's_neighbours": [{"atoms": "Ge2–Si5", "group": "SiH₃, which leaves", "length_ang": 2.412, "bond_order": 0.92, "charge": 0.37}, {"atoms": "Ge2–O1", "group": "O", "length_ang": 1.763, "bond_order": 0.94, "charge": -1.02, "hydrogen_bonds_accepted": 2, "angle_from_the_leaving_atom": 110}, {"atoms": "Ge2–O3", "group": "OH", "length_ang": 1.856, "bond_order": 0.68, "charge": -0.88, "hydrogen_bonds_accepted": 1, "angle_from_the_leaving_atom": 106}, {"atoms": "Ge2–Si4", "group": "SiH₃", "length_ang": 2.408, "bond_order": 0.94, "charge": 0.39, "angle_from_the_leaving_atom": 118}]}, {"point": "saddle 1", "what": "Between the two ends of its descents, Ge2–O9 forms and H23 moves from O9 to O6.", "unstable_mode_per_cm": "846i", "that_mode_mostly_changes": ["O9–H23", "O6–H23"], "free_energy_at_25_C_kJ_per_mol": {"ωB97M-V": 34.4, "PBE0-D3(BJ)": 36.6, "r²SCAN-D4": 27.8, "LC-ωPBE-D3(BJ)": 40.2, "CCSD(T)": 42.9, "ωB97M-V in C-PCM": 28.3}, "energy_without_thermal_terms_by_ωB97M-V_kJ_per_mol": -30.0, "centre": "Ge2", "centre's_charge": 0.85, "centre's_neighbours": [{"atoms": "Ge2–Si5", "group": "SiH₃, which leaves", "length_ang": 2.387, "bond_order": 0.94, "charge": 0.42}, {"atoms": "Ge2–O1", "group": "OH", "length_ang": 1.875, "bond_order": 0.65, "charge": -0.86, "hydrogen_bonds_accepted": 1, "angle_from_the_leaving_atom": 101}, {"atoms": "Ge2–O3", "group": "OH", "length_ang": 1.828, "bond_order": 0.73, "charge": -0.88, "hydrogen_bonds_accepted": 1, "angle_from_the_leaving_atom": 113}, {"atoms": "Ge2–Si4", "group": "SiH₃", "length_ang": 2.394, "bond_order": 0.94, "charge": 0.41, "angle_from_the_leaving_atom": 123}, {"atoms": "Ge2–O9", "group": "OH", "length_ang": 2.638, "bond_order": 0.13, "charge": -0.92, "hydrogen_bonds_accepted": 1, "angle_from_the_leaving_atom": 74}], "other_changing_bonds": [{"atoms": "O6–H23", "length_ang": 1.193, "bond_order": 0.45}, {"atoms": "O9–H23", "length_ang": 1.232, "bond_order": 0.42}]}, {"point": "intermediate 1", "what": "an adduct", "molecules": "GeSi₂H₉O₃⁻ + 3 H₂O", "free_energy_at_25_C_kJ_per_mol": {"ωB97M-V": 24.5, "PBE0-D3(BJ)": 31.9, "r²SCAN-D4": 22.1, "LC-ωPBE-D3(BJ)": 35.2, "CCSD(T)": 35.4, "ωB97M-V in C-PCM": 20.5}, "energy_without_thermal_terms_by_ωB97M-V_kJ_per_mol": -55.7, "centre": "Ge2", "centre's_charge": 0.87, "centre's_neighbours": [{"atoms": "Ge2–Si5", "group": "SiH₃, which leaves", "length_ang": 2.399, "bond_order": 0.93, "charge": 0.39}, {"atoms": "Ge2–O1", "group": "OH", "length_ang": 2.057, "bond_order": 0.42, "charge": -0.94, "hydrogen_bonds_accepted": 1, "angle_from_the_leaving_atom": 90}, {"atoms": "Ge2–O3", "group": "OH", "length_ang": 1.866, "bond_order": 0.66, "charge": -0.84, "hydrogen_bonds_accepted": 1, "angle_from_the_leaving_atom": 114}, {"atoms": "Ge2–Si4", "group": "SiH₃", "length_ang": 2.403, "bond_order": 0.93, "charge": 0.38, "angle_from_the_leaving_atom": 125}, {"atoms": "Ge2–O6", "group": "OH", "length_ang": 1.977, "bond_order": 0.51, "charge": -0.91, "hydrogen_bonds_accepted": 1, "angle_from_the_leaving_atom": 98}]}, {"point": "saddle 2", "what": "Between the two ends of its descents, Ge2–Si5 breaks.", "unstable_mode_per_cm": "55i", "that_mode_mostly_changes": ["Ge2–Si5"], "free_energy_at_25_C_kJ_per_mol": {"ωB97M-V": 69.1, "PBE0-D3(BJ)": 72.3, "r²SCAN-D4": 71.3, "LC-ωPBE-D3(BJ)": 87.6, "CCSD(T)": 78.4, "ωB97M-V in C-PCM": 55.1}, "energy_without_thermal_terms_by_ωB97M-V_kJ_per_mol": -2.3, "centre": "Ge2", "centre's_charge": 1.26, "centre's_neighbours": [{"atoms": "Ge2–Si5", "group": "SiH₃, which leaves", "length_ang": 3.411, "bond_order": 0.16, "charge": -0.28}, {"atoms": "Ge2–O1", "group": "OH", "length_ang": 1.801, "bond_order": 0.77, "charge": -0.91, "hydrogen_bonds_accepted": 0, "angle_from_the_leaving_atom": 176}, {"atoms": "Ge2–O3", "group": "OH", "length_ang": 1.827, "bond_order": 0.69, "charge": -0.84, "hydrogen_bonds_accepted": 1, "angle_from_the_leaving_atom": 78}, {"atoms": "Ge2–Si4", "group": "SiH₃", "length_ang": 2.379, "bond_order": 0.93, "charge": 0.42, "angle_from_the_leaving_atom": 76}, {"atoms": "Ge2–O7", "group": "OH", "length_ang": 1.825, "bond_order": 0.69, "charge": -0.85, "hydrogen_bonds_accepted": 1, "angle_from_the_leaving_atom": 77}]}, {"point": "intermediate 2", "what": "an intermediate with the bond broken and a new group on the centre", "molecules": "GeSiH₆O₃ + SiH₃⁻ + 3 H₂O", "free_energy_at_25_C_kJ_per_mol": {"ωB97M-V": 66.9, "PBE0-D3(BJ)": 69.7, "r²SCAN-D4": 66.4, "LC-ωPBE-D3(BJ)": 85.0, "CCSD(T)": 72.7, "ωB97M-V in C-PCM": 55.7}, "energy_without_thermal_terms_by_ωB97M-V_kJ_per_mol": -0.9, "centre": "Ge2", "centre's_charge": 1.31, "centre's_neighbours": [{"atoms": "Ge2–Si5", "group": "SiH₃, which leaves", "length_ang": 4.176, "bond_order": 0, "charge": -0.28}, {"atoms": "Ge2–O1", "group": "OH", "length_ang": 1.786, "bond_order": 0.81, "charge": -0.9, "hydrogen_bonds_accepted": 0, "angle_from_the_leaving_atom": 121}, {"atoms": "Ge2–O3", "group": "OH", "length_ang": 1.823, "bond_order": 0.7, "charge": -0.85, "hydrogen_bonds_accepted": 1, "angle_from_the_leaving_atom": 133}, {"atoms": "Ge2–Si4", "group": "SiH₃", "length_ang": 2.391, "bond_order": 0.92, "charge": 0.41, "angle_from_the_leaving_atom": 67}, {"atoms": "Ge2–O6", "group": "OH", "length_ang": 1.802, "bond_order": 0.75, "charge": -0.86, "hydrogen_bonds_accepted": 1, "angle_from_the_leaving_atom": 49}]}, {"point": "saddle 3", "what": "Between the two ends of its descents, H18 moves from O6 to Si5.", "unstable_mode_per_cm": "1178i", "that_mode_mostly_changes": ["O6–H18", "Si5–H18"], "free_energy_at_25_C_kJ_per_mol": {"ωB97M-V": 77.1, "PBE0-D3(BJ)": 74.6, "r²SCAN-D4": 62.9, "LC-ωPBE-D3(BJ)": 89.6, "CCSD(T)": 81.8, "ωB97M-V in C-PCM": 67.3}, "energy_without_thermal_terms_by_ωB97M-V_kJ_per_mol": 20.0, "centre": "Ge2", "centre's_charge": 1.29, "centre's_neighbours": [{"atoms": "Ge2–Si5", "group": "SiH₃, which leaves", "length_ang": 4.096, "bond_order": 0, "charge": -0.01}, {"atoms": "Ge2–O1", "group": "OH", "length_ang": 1.805, "bond_order": 0.77, "charge": -0.91, "hydrogen_bonds_accepted": 0, "angle_from_the_leaving_atom": 126}, {"atoms": "Ge2–O3", "group": "OH", "length_ang": 1.836, "bond_order": 0.68, "charge": -0.85, "hydrogen_bonds_accepted": 1, "angle_from_the_leaving_atom": 124}, {"atoms": "Ge2–Si4", "group": "SiH₃", "length_ang": 2.393, "bond_order": 0.92, "charge": 0.39, "angle_from_the_leaving_atom": 72}, {"atoms": "Ge2–O6", "group": "OH", "length_ang": 1.764, "bond_order": 0.87, "charge": -0.93, "hydrogen_bonds_accepted": 1, "angle_from_the_leaving_atom": 44}], "other_changing_bonds": [{"atoms": "Si5–H18", "length_ang": 1.843, "bond_order": 0.55}, {"atoms": "O6–H18", "length_ang": 1.24, "bond_order": 0.39}]}, {"point": "the products' complex", "molecules": "GeSiH₅O₃⁻ + SiH₄ + 3 H₂O", "free_energy_at_25_C_kJ_per_mol": {"ωB97M-V": -23.8, "PBE0-D3(BJ)": -9.4, "r²SCAN-D4": -24.3, "LC-ωPBE-D3(BJ)": -15.2, "CCSD(T)": -21.3, "ωB97M-V in C-PCM": -22.6}, "energy_without_thermal_terms_by_ωB97M-V_kJ_per_mol": -78.6, "centre": "Ge2", "centre's_charge": 1.29, "centre's_neighbours": [{"atoms": "Ge2–Si5", "group": "SiH₄, which leaves", "length_ang": 4.247, "bond_order": 0, "charge": 0.57}, {"atoms": "Ge2–O1", "group": "OH", "length_ang": 1.837, "bond_order": 0.68, "charge": -0.91, "hydrogen_bonds_accepted": 0}, {"atoms": "Ge2–O3", "group": "O", "length_ang": 1.736, "bond_order": 0.98, "charge": -1.02, "hydrogen_bonds_accepted": 2}, {"atoms": "Ge2–Si4", "group": "SiH₃", "length_ang": 2.397, "bond_order": 0.91, "charge": 0.36}, {"atoms": "Ge2–O6", "group": "OH", "length_ang": 1.817, "bond_order": 0.73, "charge": -0.92, "hydrogen_bonds_accepted": 0}]}], "barrier": {"at_25_C_kJ_per_mol": {"ωB97M-V": 77.1, "PBE0-D3(BJ)": 74.6, "r²SCAN-D4": 71.3, "LC-ωPBE-D3(BJ)": 89.6, "CCSD(T)": 81.8, "ωB97M-V in C-PCM": 67.3}, "range_over_the_methods_kJ_per_mol": 22.3, "that_range_as_percent_of_ωB97M-V's_barrier": 29, "by_ωB97M-V_it_runs": "from the separate reactants to saddle 3", "its_parts_by_ωB97M-V_kJ_per_mol": {"energy_in_a_vacuum": -65.3, "the_continuum": 85.3, "zero_point_energy": 0.9, "thermal_enthalpy": -2.9, "minus_T_times_entropy": 59.2}, "the_same_rise_by_the_structures'_B3LYP-D4_kJ_per_mol": 84.2}, "rates": [{"celsius": 25, "barrier_by_ωB97M-V_kJ_per_mol": 77.1, "log10_of_the_rate_per_second_with_1_mol_per_L_of_etchant": {"ωB97M-V": -0.7, "PBE0-D3(BJ)": -0.3, "r²SCAN-D4": 0.3, "LC-ωPBE-D3(BJ)": -2.9, "CCSD(T)": -1.5, "ωB97M-V in C-PCM": 1.0}, "log10_of_the_dilute_rate_constant_from_the_separate_reactants_by_ωB97M-V_L_per_mol_s": -0.7}, {"celsius": 80, "barrier_by_ωB97M-V_kJ_per_mol": 87.9, "log10_of_the_rate_per_second_with_1_mol_per_L_of_etchant": {"ωB97M-V": -0.1, "PBE0-D3(BJ)": 0.2, "r²SCAN-D4": 0.7, "LC-ωPBE-D3(BJ)": -2.0, "CCSD(T)": -0.8, "ωB97M-V in C-PCM": 1.3}}], "net_reaction": {"about": "That bond's reaction with the neutral reagent, between separate molecules in the continuum with no explicit water, each at 1 mol/L but for water, which is pure. Against eight measured equilibria, ωB97M-V's net reactions are 28 kJ/mol (109%) too favourable for the four in which HF replaces a borate's OH, and 6 (47%) off on average for the rest.", "smiles": "O + [OH][Ge]([OH])([SiH3])[SiH3] >> [OH][Ge]([OH])([OH])[SiH3] + [SiH4]", "free_energy_at_25_C_kJ_per_mol": {"ωB97M-V": -41.9, "PBE0-D3(BJ)": -27.2, "r²SCAN-D4": -40.2, "LC-ωPBE-D3(BJ)": -33.3, "CCSD(T)": -37.3, "ωB97M-V in C-PCM": -43.0}, "energy_without_thermal_terms_by_ωB97M-V_kJ_per_mol": -25.1}, "starts_in_the_search": 8403, "series": ["Ge–SiH₃, with OH or SiH₃ on the centre, in which what changes is the number of SiH₃ groups on the centre", "Ge(SiH₃)–SiH₃, with H or OH on the centre, in which what changes is the number of OH groups on the centre", "Ge(SiH₃)–SiH₃, with OH or F on the centre, in which what changes is the number of F groups on the centre", "M(OH)₂ with two M′H₃ groups, one of which leaves, in which what changes is the elements M and M′", "Ge(SiH₃)(OH)₂–SiH₃ with each etchant"], "structures_ang": {"the separate cluster": ["O -0.869 -1.745 0.795", "Ge -0.064 -0.153 0.389", "O 0.074 0.758 1.970", "Si 2.197 -0.765 -0.128", "Si -1.464 1.079 -1.136", "H -1.830 -1.659 0.901", "H -0.764 1.171 2.234", "H 2.761 -1.532 1.010", "H 2.994 0.466 -0.354", "H 2.204 -1.599 -1.355", "H -0.835 2.392 -1.423", "H -1.609 0.303 -2.392", "H -2.795 1.282 -0.510"], "the reactants' complex": ["O -0.369 0.948 0.974", "Ge -0.533 -0.688 0.338", "O 0.442 -0.809 -1.237", "Si -2.777 -1.118 -0.421", "Si 0.464 -2.274 1.858", "O -0.373 1.322 -2.816", "O 2.114 1.599 1.253", "O -1.274 2.790 -0.603", "O 3.073 -0.251 -0.489", "H -0.952 2.062 0.041", "H 1.400 -0.671 -1.043", "H -3.218 -0.044 -1.349", "H -3.704 -1.148 0.741", "H -2.864 -2.425 -1.125", "H 0.455 -3.647 1.284", "H -0.285 -2.300 3.143", "H 1.872 -1.888 2.141", "H -0.048 0.535 -2.318", "H 1.119 1.370 1.154", "H 2.209 2.492 0.890", "H -2.240 2.785 -0.528", "H -0.733 1.900 -2.105", "H 3.429 -0.978 0.044", "H 2.793 0.438 0.172"], "saddle 1": ["O 1.617 -0.294 1.496", "Ge 0.002 0.173 0.667", "O 0.726 1.006 -0.790", "Si -1.075 1.751 2.109", "Si -0.900 -1.979 0.162", "O -1.284 2.301 -2.000", "O 2.091 -0.891 -2.267", "O 3.085 -2.096 0.097", "O -2.273 0.596 -0.598", "H 2.134 0.481 1.769", "H 0.040 1.521 -1.306", "H -0.222 2.074 3.285", "H -2.356 1.182 2.599", "H -1.348 3.004 1.360", "H -2.196 -2.159 0.862", "H -1.091 -2.124 -1.301", "H 0.021 -3.058 0.619", "H -1.406 2.044 -2.925", "H 1.585 -0.174 -1.814", "H 2.479 -1.394 -1.518", "H 2.665 -2.952 0.267", "H 2.575 -1.451 0.655", "H -1.851 1.487 -1.338", "H -3.017 0.951 -0.091"], "intermediate 1": ["O -0.696 -1.808 -0.823", "Ge -0.003 -0.600 0.691", "O -1.496 0.424 0.241", "Si 2.082 -0.328 -0.472", "Si -0.464 -2.326 2.293", "O 0.479 0.834 1.965", "O -0.826 -0.283 -3.066", "O -0.756 2.264 -1.575", "O 1.054 3.064 0.524", "H -0.124 -2.581 -0.938", "H -2.072 -0.130 -0.309", "H 1.917 0.557 -1.654", "H 2.536 -1.658 -0.961", "H 3.156 0.237 0.387", "H -0.022 -1.990 3.673", "H 0.210 -3.589 1.885", "H -1.930 -2.584 2.326", "H -0.253 1.024 2.571", "H -0.777 0.621 -2.702", "H -0.770 -0.870 -2.262", "H -1.486 2.875 -1.753", "H -1.097 1.644 -0.873", "H 0.844 2.277 1.095", "H 0.492 2.928 -0.264"], "saddle 2": ["O 1.705 -1.380 -0.474", "Ge 0.662 0.069 -0.708", "O -0.975 -0.726 -0.873", "Si 1.463 1.295 -2.583", "Si -1.438 2.747 -0.938", "O -1.687 -2.913 0.597", "O 0.781 0.846 0.939", "O 0.865 -2.895 1.687", "O 0.692 -0.600 3.242", "H 1.430 -1.938 0.297", "H -1.659 -0.045 -0.994", "H 0.336 1.497 -3.521", "H 1.994 2.587 -2.094", "H 2.547 0.537 -3.268", "H -1.236 3.821 -1.998", "H -2.708 2.129 -1.521", "H -2.117 3.618 0.114", "H -2.369 -2.651 1.233", "H -1.496 -2.096 0.073", "H 0.226 1.650 0.883", "H 0.829 -2.154 2.336", "H -0.066 -2.993 1.381", "H 0.735 -0.020 2.440", "H 1.488 -0.386 3.751"], "intermediate 2": ["O -1.723 0.687 1.026", "Ge -0.850 0.253 -0.472", "O -1.614 -1.342 -0.914", "Si -1.090 1.946 -2.143", "Si 2.769 2.073 -1.486", "O 0.850 -0.182 -0.060", "O -1.940 -3.151 1.126", "O -1.240 -1.188 2.959", "O 1.469 -0.824 2.503", "H -1.578 0.028 1.757", "H -1.219 -1.729 -1.712", "H -0.420 1.474 -3.374", "H -0.483 3.201 -1.646", "H -2.542 2.133 -2.388", "H 4.286 1.904 -1.525", "H 2.753 3.493 -0.925", "H 2.580 2.453 -2.953", "H 1.490 0.490 -0.486", "H -1.267 -3.842 1.032", "H -1.805 -2.555 0.349", "H -1.474 -1.965 2.399", "H -0.257 -1.131 2.904", "H 1.299 -0.595 1.553", "H 2.005 -1.631 2.476"], "saddle 3": ["O -1.788 0.693 1.046", "Ge -0.868 0.269 -0.448", "O -1.539 -1.346 -1.007", "Si -1.191 2.005 -2.064", "Si 2.817 1.714 -1.504", "O 0.807 -0.126 -0.060", "O -1.579 -3.195 1.024", "O -1.176 -1.225 2.954", "O 1.466 -0.539 2.484", "H -1.620 0.037 1.770", "H -2.450 -1.268 -1.334", "H -0.508 1.609 -3.319", "H -0.603 3.259 -1.536", "H -2.643 2.184 -2.309", "H 2.721 3.198 -1.223", "H 2.796 1.708 -3.017", "H 4.285 1.464 -1.236", "H 1.612 0.617 -0.643", "H -0.812 -3.776 0.909", "H -1.549 -2.576 0.253", "H -1.309 -1.991 2.348", "H -0.208 -1.041 2.900", "H 1.256 -0.389 1.516", "H 2.083 -1.286 2.496"], "the products' complex": ["O -1.919 -0.191 -2.626", "Ge -1.046 0.395 -1.119", "O -1.358 -0.829 0.073", "Si -1.707 2.633 -0.573", "Si 2.146 0.481 1.681", "O 0.705 0.489 -1.597", "O 0.003 -3.018 0.015", "O 1.898 -2.033 -1.650", "O -1.998 0.132 2.432", "H -1.748 0.392 -3.384", "H 1.266 -2.461 -1.012", "H -1.492 3.524 -1.742", "H -3.147 2.642 -0.210", "H -0.907 3.128 0.575", "H 1.843 -0.942 1.408", "H 3.057 1.013 0.639", "H 0.892 1.271 1.707", "H 2.813 0.589 3.004", "H 0.352 -3.140 0.910", "H -0.541 -2.151 0.056", "H 2.742 -1.993 -1.177", "H 1.138 -0.398 -1.626", "H -1.257 0.700 2.688", "H -1.736 -0.233 1.527"]}, "run_times": ["search by a learned potential (OrbMol-v2) plus a model of solvation (24 atoms): 479 s on 32 vCPUs (AMD EPYC).", "convergence of saddles, with the descents to their ends, by B3LYP-D4 in C-PCM water, in PySCF, 3 runs (24 atoms): 570 to 904 s each on 8 vCPUs (AMD EPYC).", "relaxation of the lowest candidates by B3LYP-D4 in C-PCM water, in PySCF, 4 runs (24 atoms): 330 to 511 s each on 8 vCPUs (AMD EPYC).", "vibrations by B3LYP-D4 in C-PCM water, in PySCF, 8 runs (13 to 24 atoms): 110 to 1,195 s each on 16 vCPUs (AMD EPYC, Intel Xeon).", "search by a learned potential (OrbMol-v2) plus a model of solvation, 3 runs (11 to 13 atoms): 35 to 298 s each on 16 vCPUs (AMD EPYC).", "relaxation of the lowest candidates by B3LYP-D4 in C-PCM water, in PySCF, 5 runs (3 to 13 atoms): 15 to 128 s each on 4 vCPUs (AMD EPYC).", "vibrations by B3LYP-D4 in C-PCM water, in PySCF, 4 runs (3 to 11 atoms): 7 to 236 s each on 4 vCPUs (AMD EPYC).", "search by a learned potential (OrbMol-v2) plus a model of solvation, 2 runs (3 to 5 atoms): 10 to 16 s each on 4 vCPUs (AMD EPYC).", "def2-TZVPD single points in PySCF, in four functionals in SMD water, and in ωB97M-V also in C-PCM and a vacuum, 12 runs (3 to 24 atoms): 18 to 986 s each on 4 vCPUs (AMD EPYC, Intel Xeon)."]}